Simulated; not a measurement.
{"formula": "Ti2W", "space_group": "P-3m1", "property": "magnetic ground state among collinear orders", "method": {"name": "r²SCAN", "program": "dft", "known_error": "On metals with no moment on V to Ni or in an f shell in our tests, it told rightly whether a magnet has a net moment or is an antiferromagnet in 4 of 7, gave moments to 7 of 18 that have no magnetic order, and made weak magnets' moments several times too large. Its competing phases and elements may have used any of our builds. Put on one zero, their energies agreed within 0.13 meV per atom in nine of ten, but about one magnetic run in fifty ended in another state."}, "notes": ["The moments are spins alone, and a site's is that within a sphere whose radius is about 0.4 of its atom's shortest bond.", "The values with spin–orbit coupling rest on a further run, with no atom moved and the spins started along c. All the others leave it out."], "caution": "Some of these results are doubtful; see the notes after them.", "values": {"magnetic_order": "antiferromagnetic", "kind_of_order_is_decided_in_this_method": true, "net_moment_μB_per_formula_unit": 0.0, "site_moments_μB": {"Ti": [0.44, -0.44]}, "with_spin_orbit": {"sizes_of_spin_moments_μB": {"Ti": 0.44}}, "without_it_on_the_same_k_points": {"sizes_of_spin_moments_μB": {"Ti": 0.44}}, "list_of_orders": [{"order": "the ground state's order (spins opposed in all of the Ti–Ti pairs at 2.81 Å and none at 2.84 Å)", "energy_meV_per_magnetic_atom": -8.2}, {"order": "no moments", "energy_meV_per_magnetic_atom": 0}]}, "structure": {"cell": {"a": 4.478, "c": 2.823}, "sites": [["Ti", "2d", "1/3", "2/3", 0.2995], ["W", "1a", 0, 0, 0]], "relaxed_in": "r²SCAN", "starting_structure": "a calculated one from the Alexandria database"}, "ground_state": {"method": "r²SCAN", "program": "dft", "energy_above_hull_meV_per_atom": 46}, "notes_on_the_results": {"notes": ["By their coarse meshes of k-points, the list's energies can be several meV off.", "Spins are opposed in 2/5 of the Ti–Ti pairs at 2.82 Å and in all at 3.09 Å. The spins form (001) layers 1.1 to 1.7 Å apart, two up and two down. DFT often gives a metal weak moments that the real one lacks, so this one's may not be real.", "This is the lowest state found from nine collinear starts. The list's distances and energies, per Ti, are from rougher runs with fewer k-points, on the structure relaxed from parallel spins. With the two compared states relaxed and with the full k-points, this state lies 10.0 meV per Ti below the state without moments."]}}